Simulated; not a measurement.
{"formula": "Eu2Zn2P3", "space_group": "C2/m", "property": "plasma frequency and Fermi velocity", "method": {"name": "r²SCAN", "program": "The DFT code and BoltzTraP2 26.3.1", "known_error": "In our tests on 28 metals, its plasma frequencies missed the measured ones by 13% in the median and were mostly too high, most of all in the magnets Fe and FeSn, at 1.7 and 2.6 times the measured."}, "notes": ["BoltzTraP2 interpolated the bands from 11845 irreducible k-points. The sums over the Fermi surface are at 300 K, without spin–orbit coupling. The plasma frequency is Drude's, unscreened. All electrons are taken to have one mean free path λ, which isn't calculated. Correlations that make electrons heavier are left out.", "r²SCAN puts europium's filled 4f states too high, so the real crystal may be a semiconductor, with no Fermi surface.", "These are the figures of the magnetic order that is given, and can change much with that order.", "The remaining notes are on the crystal's structure and ground state.", "r²SCAN can make the volume of a compound of divalent Eu 5% too small.", "r²SCAN can choose the wrong magnetic order in a metal."], "caution": "Some of these results are doubtful; see the notes after them.", "values": {"plasma_frequency_eV": 0.87, "rms_fermi_velocity_1e5_m_per_s": 2.32, "resistivity_times_mean_free_path_1e-16_ohm_m2": 163, "lowest_plasma_frequency_eV": 0.61, "highest_plasma_frequency_eV": 1.19, "resistivity_times_mean_free_path_along_best_axis_1e-16_ohm_m2": 93.0, "resistivity_times_mean_free_path_along_worst_axis_1e-16_ohm_m2": 291, "spin_polarisation_of_current_percent": 33}, "structure": {"cell": {"a": 15.428, "b": 4.095, "c": 11.436, "beta": 126.58}, "sites": [["Eu", "4i", 0.1068, 0, 0.4502], ["Eu", "4i", 0.2299, 0, 0.8332], ["Zn", "4i", 0.0906, 0, 0.1527], ["Zn", "4i", 0.4567, 0, 0.1828], ["P", "4i", 0.1117, 0, 0.9599], ["P", "4i", 0.3483, 0, 0.7026], ["P", "4i", 0.4274, 0, 0.38]], "relaxed_in": "r²SCAN", "starting_structure": "a measured one from the Crystallography Open Database"}, "ground_state": {"method": "r²SCAN", "program": "dft", "energy_above_hull_meV_per_atom": 0, "magnetic_order": "ferromagnetic"}, "notes_on_the_results": {"notes": ["The plasma frequency is 1.19 eV along b, 0.71 at 5° from the normal to the ab plane and 0.61 at 5° from a, with a root mean square of 0.87.", "The resistivity times λ is 93.0 × 10⁻¹⁶ Ω m² along b, 237 at 11° from the normal to the ab plane and 291 at 11° from a, with a harmonic mean of 163.", "The mean plasma frequency is 0.71 eV for the majority spin and 0.51 eV for the minority spin, which add in squares. In these sums the two spins have 0.09 and 0.03 states per eV and atom, with root-mean-square velocities of 2.15 and 2.84 × 10⁵ m/s. With one relaxation time, the current's spin polarisation is 33%, in favour of the majority spin.", "In this method it has few carriers, whose number rests on a slight overlap of the bands, so these figures are only rough.", "The remaining notes are on the crystal's structure and ground state.", "r²SCAN puts europium's filled 4f states too high, which often closes a gap, and then makes its magnetic order unreliable. In that functional the crystal's electrons nearly fill whole bands, so the real one may well be a semiconductor."]}, "run_times": {"this_property": ["r²SCAN single point with band energies, 48 runs (14 atoms, 300 k-points, spin-polarised): from 43 s (bands at 85 k-points) to 2.7 min (bands at 456 k-points) on 16 vCPUs (AMD EPYC), summing to 59 min.", "BoltzTraP2, band interpolation and Boltzmann transport, 4 runs (14 atoms): from 7 s (27 bands, 85 irreducible k-points) to 19 s (29 bands, 1,440 irreducible k-points) on 4 vCPUs (AMD EPYC), summing to 45 s.", "BoltzTraP2, band interpolation and Boltzmann transport, 2 runs (14 atoms, 29 bands): 68 s (4,147 irreducible k-points) and 6.3 min (11,845 irreducible k-points) on 32 vCPUs (AMD EPYC).", "Together these used 20 vCPU-hours."]}}